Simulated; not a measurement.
{"formula": "Rh4Ge3As", "space_group": "Pm", "property": "orbital make-up of the electronic states", "method": {"name": "r²SCAN, with Löwdin's projections of the states", "program": "our DFT code", "known_error": "In our tests on 61 crystals, our DFT code and VASP agreed within 0.05 eV on a centre and 1 point on a share nine times in ten, but another choice of orbitals often changes a share by 10 to 60% of itself, and typically moves a centre by 0.1 eV, or by 0.3 for an early metal's d and 0.7 for a metal's p."}, "notes": ["Our DFT code projects the states on free atoms' orbitals, made orthogonal by Löwdin's method, and our own script averages over energy, so counts and shares are approximate.", "A shell's centre is the mean energy of the middle 80% of its filled states, over all its element's atoms, and its marks are the means around their 10% and 90% points. Its count includes its share of the bonds, so a formally empty shell has one too.", "Energies are from the Fermi level, and states are counted down to −12 eV, or −17 for Ge 4s, Ge 4p, As 4s and As 4p. A shell may have gaps between its marks, so its centre is a mean and needn't be a level. Weight in a distant band can pull a mark far out, and the centre too.", "Densities of states are of both spins, and are converged to about 5%, except beside narrow peaks and in dips. Those at the Fermi level are averaged over about 0.1 eV, so beside a steep edge they take in its tail.", "The rest of the states lies in shells that aren't named, such as most elements' outer s, or in no orbital, as between the atoms. Most metals' empty p shells aren't projected on, so their neighbours' counts and shares take in part of that weight."], "values": {"filled_shells": {"Rh 4d": {"electrons_per_atom": 8.3, "centre_eV": -2.78, "lower_mark_eV": -5.2, "upper_mark_eV": -0.9}, "Ge 4s": {"electrons_per_atom": 1.4, "centre_eV": -9.01, "lower_mark_eV": -10.9, "upper_mark_eV": -4.2}, "Ge 4p": {"electrons_per_atom": 2.6, "centre_eV": -3.74, "lower_mark_eV": -7.2, "upper_mark_eV": -0.9}, "As 4s": {"electrons_per_atom": 1.6, "centre_eV": -11.96, "lower_mark_eV": -13.0, "upper_mark_eV": -6.3}, "As 4p": {"electrons_per_atom": 3.3, "centre_eV": -4.5, "lower_mark_eV": -6.8, "upper_mark_eV": -1.3}}, "states_at_the_fermi_level_per_eV_per_atom": 0.27, "mean_states_per_eV_per_atom_in_ranges_from_the_fermi_level": {"−1.5 to 0 eV": 0.8, "−0.3 to 0 eV": 0.37, "0 to 0.3 eV": 0.2, "0 to 1.5 eV": 0.29}, "shares_at_the_fermi_level_percent": {"Rh 4d": 57, "Ge 4p": 26, "As 4p": 8, "Ge 4s": 4, "As 4s": 1, "the rest": 4}, "states_at_the_fermi_level_per_eV_per_atom_of_its_element": {"Rh 4d": 0.31, "Ge 4s": 0.027, "Ge 4p": 0.19, "As 4s": 0.024, "As 4p": 0.18}}, "structure": {"cell": {"a": 5.601, "b": 3.443, "c": 6.315, "beta": 89.95}, "sites": [["Rh", "1a", 0, 0, 0], ["Rh", "1a", 0.496, 0, 0.9062], ["Rh", "1b", 0.0004, 0.5, 0.4087], ["Rh", "1b", 0.4976, 0.5, 0.5043], ["Ge", "1a", 0.3103, 0, 0.2759], ["Ge", "1a", 0.8004, 0, 0.6275], ["Ge", "1b", 0.6871, 0.5, 0.1336], ["As", "1b", 0.186, 0.5, 0.7772]], "relaxed_in": "r²SCAN", "starting_structure": "a calculated one from the Open Quantum Materials Database"}, "ground_state": {"method": "r²SCAN", "program": "our DFT code", "energy_above_hull_meV_per_atom": 0, "magnetic_order": "none"}, "notes_on_the_results": {"notes": ["Within 1.5 eV of the Fermi level the density of states, per eV and atom and averaged over about 0.1 eV, is highest (1.32) at −1.30 eV. Within 1.5 eV of the Fermi level it is lowest (0.16) at +0.40 eV."]}, "run_times": {"this_property": ["Our DFT code, r²SCAN single point with density of states (8 atoms, 420 k-points, 2,508-point k-mesh for the density of states): 55 s on 16 vCPUs (AMD EPYC)."]}}